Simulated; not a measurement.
{"material": "amorphous Al₈₆Hf₁₄ oxide", "family": "amorphous high-κ oxides", "design": {"base": "Al", "second": "Hf", "second_percent": 14, "third": null, "third_percent": 0, "fourth": null, "fourth_percent": 0, "nitrogen": 0}, "nominal_atomic_percent": {"Al": 33.46, "Hf": 5.45, "O": 61.09}, "method": "One cell of this glass, which learned potentials quenched from the melt and DFT then relaxed. One cell's values scatter about the glass's. Springs kept the hot anions from pairing. So fast a quench leaves more disorder than a real glass has, and the composition may really crystallise or unmix. VASP then calculated the cells in r²SCAN+rVV10 at one k-point, without spin. A cell counts as relaxed if no force is over 0.15 eV/Å. A learned potential proposes how the ions follow a strain or a field, and directions in which it slides are pinned. That can leave one cell's modulus a fifth too high. The moduli are Voigt's averages, an upper bound. Neighbours are counted within 1.32 times the cation's usual distance to its three nearest anions, and their means are over the cations. The mean bond length averages each kind of bond's median. The formation energy is from the elements' crystals and molecules, whose runs had their own cutoff and k-meshes, with no correction. The electrons' responses are plain r²SCAN's. The spectrum is of independent electrons on a finer mesh, with the empty bands raised by HSE06's shift. Tauc's line is fitted where α is 30,000 to 200,000 per cm, and no gap is given where it ends well below the cells' lowest transitions. The index is at 633 nm, from ε∞ in a finite field, with that spectrum's dispersion.", "check_against_measurements": {"summary": "Against measurements on dense films and bulk glasses of oxides and oxynitrides, this method's mean error, and its root-mean-square error in a change, were: density 1% low and 5% (45 cases); Young's modulus 18% low and 21% (29 cases); index 1% high and 3% (34 cases); dielectric constant κ 3% low and 37% (76 cases); Tauc gap 13% low and 23% (31 cases, and 1 with no value). Over amorphous materials of all sorts, they were 1% high and 2% for 50 bond lengths, and 1% high and 13% for 53 coordination numbers. No formation energy or thermal conductivity was compared.", "properties": {"density": {"bar": "met", "least_change_taken_as_resolved": "12%"}, "Young's modulus": {"bar": "missed, with an error in a change of 21% (23% among films), against a bar of 11% and 64% for predicting no change", "least_change_taken_as_resolved": "26%"}, "refractive index": {"bar": "missed, with an error in a change of 4.1% among films, against a bar of 3.5% and 19% for predicting no change", "least_change_taken_as_resolved": "7%"}, "dielectric constant κ": {"bar": "missed, with an error in a change of 37% (45% among films), against a bar of 15% and 90% for predicting no change", "least_change_taken_as_resolved": "57%"}, "Tauc gap": {"bar": "missed, with an error in a change of 23%, against a bar of 9% and 39% for predicting no change", "least_change_taken_as_resolved": "26%"}, "mean bond length": {"bar": "missed, with an error in a change of 2.7% among films, against a bar of 2% and 22% for predicting no change", "least_change_taken_as_resolved": "4%"}, "mean coordination number": {"bar": "missed, with an error in a change of 13% (15% among films), against a bar of 10% and 69% for predicting no change", "least_change_taken_as_resolved": "17%"}}}, "atoms_in_the_cell": {"Al": 34, "Hf": 5, "O": 61}, "density_g_per_cm3": 4.243, "youngs_modulus_gpa": 175.384, "mean_coordination": 4.846, "mean_bond_length_angstrom": 1.857, "formation_energy_ev_per_atom": -3.31, "static_dielectric_constant": 9.693, "refractive_index": 1.744, "tauc_gap_ev": 6.039, "bulk_modulus_gpa": 138.944, "shear_modulus_gpa": 67.998, "electronic_dielectric_constant": 2.988, "hse06_gap_between_levels_at_gamma_ev": 5.277, "failures": [], "structure_from_the_learned_potential": {"cubic_cell_side_angstrom": 10.304, "positions_angstrom": {"Al": [[3.894, 4.099, 4.827], [8.36, 3.491, 8.132], [6.535, 4.114, 3.611], [6.099, 1.951, 7.221], [10.263, 3.094, 1.409], [1.632, 9.611, 7.148], [1.871, 1.232, 1.341], [0.255, 9.341, 9.996], [5.472, 0.76, 9.961], [0.803, 2.0, 8.756], [4.143, 6.74, 3.162], [9.903, 7.492, 7.555], [6.415, 4.777, 6.6], [4.514, 0.005, 6.576], [7.078, 0.968, 4.241], [1.389, 2.355, 5.911], [10.005, 0.688, 3.602], [0.111, 5.928, 10.226], [3.723, 3.98, 8.001], [8.946, 7.91, 1.394], [8.252, 0.295, 8.729], [2.803, 5.865, 0.105], [7.65, 8.892, 6.317], [7.351, 6.395, 9.051], [2.405, 9.235, 4.001], [6.024, 6.406, 1.139], [5.356, 7.349, 6.236], [7.399, 6.924, 3.817], [7.863, 4.028, 0.631], [8.215, 0.708, 1.284], [1.338, 5.374, 3.037], [0.942, 4.603, 7.702], [10.134, 8.001, 4.429], [3.063, 9.043, 1.156]], "Hf": [[9.283, 3.754, 4.738], [2.421, 6.557, 5.799], [4.068, 1.37, 3.62], [4.355, 8.29, 8.843], [4.495, 3.66, 1.197]], "O": [[9.181, 9.578, 0.906], [3.259, 9.685, 7.735], [5.943, 7.022, 2.803], [9.286, 8.024, 5.963], [10.22, 1.877, 4.873], [7.168, 0.337, 10.177], [7.708, 1.853, 7.956], [7.779, 0.12, 5.572], [8.832, 7.734, 3.158], [0.81, 6.277, 6.969], [4.878, 3.381, 3.333], [0.646, 8.717, 8.313], [2.983, 5.328, 3.851], [2.812, 0.1, 2.571], [0.116, 7.601, 0.48], [8.53, 2.448, 1.059], [3.047, 7.633, 10.213], [1.749, 8.535, 5.694], [9.913, 0.654, 9.213], [4.185, 7.268, 4.886], [5.596, 4.83, 5.057], [5.783, 0.704, 3.076], [6.517, 4.551, 1.683], [4.259, 5.823, 1.495], [5.417, 3.569, 7.478], [5.743, 7.002, 9.74], [1.168, 1.022, 7.105], [8.16, 8.99, 8.037], [0.174, 4.033, 3.08], [6.835, 7.679, 5.246], [5.52, 2.372, 0.257], [1.74, 10.003, 0.392], [0.578, 9.478, 3.766], [7.541, 2.744, 4.164], [5.456, 1.386, 5.685], [0.415, 1.535, 2.266], [3.172, 2.363, 1.854], [3.826, 7.062, 7.368], [5.17, 0.888, 8.216], [9.516, 4.639, 0.719], [1.174, 2.455, 0.156], [3.542, 10.199, 5.009], [8.358, 0.497, 3.031], [5.631, 8.947, 6.986], [4.479, 9.719, 0.207], [3.018, 8.037, 2.697], [1.466, 5.462, 9.208], [7.75, 6.8, 0.711], [10.037, 3.42, 8.403], [9.134, 6.415, 8.74], [0.855, 6.595, 4.202], [0.576, 3.963, 6.0], [7.419, 4.49, 9.286], [6.484, 6.315, 7.38], [7.94, 5.239, 3.939], [8.039, 4.114, 6.52], [1.58, 5.571, 1.351], [3.32, 4.792, 6.431], [3.844, 4.525, 9.692], [2.884, 2.601, 4.945], [2.161, 3.126, 7.901]]}}, "structure_relaxed_by_dft": {"cubic_cell_side_angstrom": 10.293, "positions_angstrom": {"Al": [[3.891, 4.093, 4.823], [8.35, 3.486, 8.125], [6.531, 4.114, 3.608], [6.097, 1.944, 7.204], [10.26, 3.094, 1.408], [1.621, 9.598, 7.134], [1.876, 1.23, 1.338], [0.256, 9.326, 9.984], [5.469, 0.769, 9.956], [0.8, 1.992, 8.74], [4.139, 6.734, 3.157], [9.885, 7.48, 7.547], [6.408, 4.778, 6.595], [4.498, 0.01, 6.57], [7.074, 0.969, 4.241], [1.391, 2.354, 5.908], [9.998, 0.692, 3.601], [0.107, 5.913, 10.204], [3.722, 3.966, 7.986], [8.942, 7.901, 1.395], [8.244, 0.29, 8.72], [2.803, 5.857, 0.099], [7.636, 8.883, 6.317], [7.343, 6.387, 9.044], [2.405, 9.223, 3.995], [6.019, 6.401, 1.141], [5.339, 7.345, 6.228], [7.392, 6.926, 3.816], [7.847, 4.008, 0.634], [8.198, 0.699, 1.293], [1.34, 5.359, 3.029], [0.946, 4.6, 7.685], [10.125, 7.995, 4.423], [3.06, 9.025, 1.152]], "Hf": [[9.275, 3.755, 4.738], [2.413, 6.545, 5.784], [4.07, 1.369, 3.619], [4.355, 8.292, 8.831], [4.491, 3.664, 1.194]], "O": [[9.174, 9.566, 0.903], [3.244, 9.681, 7.729], [5.933, 7.015, 2.805], [9.271, 8.013, 5.955], [10.203, 1.879, 4.874], [7.159, 0.33, 10.168], [7.697, 1.849, 7.955], [7.76, 0.133, 5.588], [8.82, 7.74, 3.158], [0.8, 6.27, 6.955], [4.874, 3.38, 3.334], [0.643, 8.7, 8.303], [2.979, 5.32, 3.851], [2.813, 0.098, 2.57], [0.121, 7.583, 0.479], [8.519, 2.437, 1.071], [3.043, 7.623, 10.197], [1.743, 8.52, 5.684], [9.903, 0.651, 9.197], [4.175, 7.269, 4.877], [5.592, 4.835, 5.052], [5.784, 0.695, 3.064], [6.511, 4.55, 1.691], [4.256, 5.82, 1.491], [5.412, 3.561, 7.46], [5.732, 6.993, 9.734], [1.156, 1.015, 7.088], [8.143, 8.966, 8.038], [0.171, 4.026, 3.072], [6.823, 7.675, 5.247], [5.533, 2.385, 0.255], [1.742, 9.991, 0.388], [0.583, 9.473, 3.767], [7.534, 2.74, 4.153], [5.439, 1.388, 5.669], [0.424, 1.538, 2.269], [3.175, 2.359, 1.854], [3.808, 7.064, 7.357], [5.161, 0.889, 8.207], [9.502, 4.625, 0.707], [1.177, 2.448, 0.15], [3.531, 10.187, 5.008], [8.354, 0.487, 3.038], [5.621, 8.942, 6.986], [4.472, 9.713, 0.206], [3.007, 8.022, 2.69], [1.47, 5.46, 9.185], [7.742, 6.798, 0.709], [10.029, 3.415, 8.381], [9.124, 6.4, 8.729], [0.848, 6.584, 4.183], [0.592, 3.972, 5.979], [7.406, 4.483, 9.277], [6.467, 6.313, 7.378], [7.934, 5.241, 3.938], [8.031, 4.113, 6.514], [1.59, 5.534, 1.343], [3.315, 4.786, 6.427], [3.841, 4.516, 9.676], [2.886, 2.597, 4.943], [2.163, 3.107, 7.881]]}}, "run_times": ["melt and quench on the learned potential PET-MAD-S 1.6, 6 runs (100 to 103 atoms): 2,833 to 3,914 s each on 4 vCPUs (Intel Xeon).", "r²SCAN+rVV10 relaxation in VASP, 6 runs (100 to 103 atoms): 230 to 356 s each on 16 vCPUs (AMD EPYC, Intel Xeon).", "r²SCAN response to a field in VASP, 4 runs (100 to 103 atoms): 511 to 815 s each on 16 vCPUs (AMD EPYC, Intel Xeon).", "r²SCAN+rVV10 force constants in VASP, 4 runs (100 to 103 atoms): 363 to 607 s each on 16 vCPUs (AMD EPYC, Intel Xeon).", "r²SCAN+rVV10 elastic constants in VASP, 6 runs (100 to 103 atoms): 562 to 1,075 s each on 16 vCPUs (AMD EPYC, Intel Xeon).", "HSE06 levels in VASP, 4 runs (100 to 103 atoms): 101 to 160 s each on 16 vCPUs (AMD EPYC, Intel Xeon).", "r²SCAN optical spectrum in VASP, 4 runs (100 to 103 atoms): 309 to 583 s each on 16 vCPUs (AMD EPYC, Intel Xeon)."]}